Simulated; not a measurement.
{"formula": "AcGaAlH", "space_group": "P3m1", "property": "relaxed structure and formation energy", "method": {"name": "r²SCAN", "program": "dft", "known_error": "On compounds other than oxides and halides in our tests, it missed measured formation enthalpies by 0.06 eV per atom and volumes by 1.6% on average."}, "notes": ["A learned potential took the relaxation's first steps, and DFT finished it. No distortion of lower symmetry was looked for, except any that an order of spins or orbitals brings, so the crystal may be unstable against one.", "The values with spin–orbit coupling rest on a further run, with no atom moved. All the others leave it out.", "The hull is built from a list of measured and predicted phases of these elements, in the same method. Most of those were relaxed by a learned potential and then loosely by DFT, which in a few left the potential's cell as it was.", "The formation energy leaves out zero-point energy, which matters with so much hydrogen.", "The formation energy is relative to fcc Ac, α-Ga, fcc Al and H₂ molecules.", "Our list of phases has no other structure of this formula, so none was compared.", "Actinium has no stable isotope, so this crystal is radioactive."], "caution": "Some of these results are doubtful; see the notes after them.", "values": {"formation_energy_eV_per_atom": -0.635, "energy_above_hull_meV_per_atom": 0, "cohesive_energy_eV_per_atom": 3.71, "band_gap_eV": 0.17, "gap_is_direct": false, "least_direct_gap_eV": 0.88, "density_g_per_cm3": 6.77, "volume_Å3_per_atom": 19.91, "magnetic_order": "none", "formation_energy_with_spin_orbit_eV_per_atom": -0.633, "band_gap_with_spin_orbit_eV": 0.11, "least_direct_gap_with_spin_orbit_eV": 0.83, "dimensions_of_bonding": 3, "is_polar": true, "nearest_neighbours_Å": {"Al–H": 1.81, "Ga–Al": 2.55, "Ac–H": 2.59}, "neighbours": {"Ac": "3 H at 2.59 Å, 3 Ga at 3.37 Å and 3 Al at 3.42 Å", "Ga": "3 Al at 2.55 Å and 3 Ac at 3.37 Å", "Al": "1 H at 1.81 Å, 3 Ga at 2.55 Å and 3 Ac at 3.42 Å", "H": "1 Al at 1.81 Å and 3 Ac at 2.59 Å [HAlAc₃ tetrahedron, angles 101 to 117°]"}, "lowest_mixture_of_other_formulas": [{"formula": "AcGa2Al2", "space_group": "I4/mmm", "share_of_atoms": 0.417, "formation_energy_eV_per_atom": -0.502, "structure_is_by_analogy": true}, {"formula": "AcH3", "space_group": "Fm-3m", "share_of_atoms": 0.333, "formation_energy_eV_per_atom": -0.675, "structure_is_from": "the Materials Project"}, {"formula": "AcGaAl", "space_group": "P-6m2", "share_of_atoms": 0.25, "formation_energy_eV_per_atom": -0.635, "structure_is_by_analogy": true}], "energy_above_that_mixture_meV_per_atom": -42}, "structure": {"cell": {"a": 4.402, "c": 4.746}, "sites": [["Ac", "1a", 0, 0, 0], ["Ga", "1b", "1/3", "2/3", 0.4674], ["Al", "1c", "2/3", "1/3", 0.5178], ["H", "1c", "2/3", "1/3", 0.8989]], "relaxed_in": "r²SCAN", "before_relaxation": {"source": "a calculated one from the Alexandria database", "space_group": "P3m1", "cell": {"a": 4.426, "c": 4.664}, "sites": [["Ac", "1a", 0, 0, 0], ["Ga", "1b", "1/3", "2/3", 0.4715], ["Al", "1c", "2/3", "1/3", 0.5136], ["H", "1c", "2/3", "1/3", 0.9085]]}}, "notes_on_the_results": {"notes": ["With a gap as narrow as this crystal's, r²SCAN can put the wrong valley lowest, as it does in Ge.", "Through its 3 H, Ac shares corners with 6 Ac (Ac–H–Ac 117°). That count leaves out Ga and Al.", "The relaxed crystal is itself among the listed phases, one from Alexandria.", "No moments survive from a start with parallel spins.", "The band gap is indirect, from A to K. The least direct gap lies at K.", "In r²SCAN, a gap as narrow as this crystal's is often half the real one, or less."]}, "run_times": {"relaxation_and_ground_state": ["The learned potential PET-MAD, first guess at the structure, which DFT may not use (4 atoms): 13 s on 4 vCPUs (Intel Xeon).", "r²SCAN single point, 6 runs (4 atoms): from 2 s (144 k-points, light settings) to 10 s (135 k-points, spin-polarised) on 4 vCPUs (AMD EPYC), summing to 35 s.", "r²SCAN relaxation (4 atoms, 288 k-points, 7 steps): 20 s on 4 vCPUs (AMD EPYC).", "r²SCAN single point with band energies, 2 runs (4 atoms, 336 k-points): 6 s (bands at 36 k-points) and 15 s (bands at 190 k-points) on 4 vCPUs (AMD EPYC).", "r²SCAN+SOC single point with band energies (4 atoms, 144 k-points, bands at 10 k-points): 14 s on 4 vCPUs (AMD EPYC).", "Together these used 6.9 vCPU-minutes."]}}